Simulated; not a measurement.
{"formula": "Sc3Zr3FeBi2", "space_group": "P-62m", "property": "magnetocrystalline anisotropy and orbital moments", "method": {"name": "r²SCAN with spin–orbit coupling, in the projected form, by second variation, summed by tetrahedra", "program": "dft", "known_error": "On 20 ferromagnetic metals in our tests, given their measured structures and orders, it had the measured easy direction for 16 and the anisotropy constant within a factor of two for 10, but another order can reverse its sign. r²SCAN has no unique form for spins that can tilt. On 60 random magnets with small cells, in the DFT code but with smearing, older PAW data and coarser k-meshes, the spin–orbit part in its multicollinear form, which we trust less, differed from the projected form's by a median of 21%, and had the other sign for 6. In the projected form, second variation came within 10% of self-consistent runs for 56 of the 58 of those that had both."}, "notes": ["These values belong to the calculated collinear order, which may well not be the real one, and another order would have others.", "With so heavy an element, second variation can be a third off a self-consistent result.", "The anisotropy is for 0 K, and includes the dipolar energy. We haven't tested the orbital moments against measurements.", "The remaining notes are on the crystal's structure and ground state.", "r²SCAN puts the magnetic metals Cr, Fe and Co too low in energy beside many of their compounds, so one that has been made can seem unstable, most of all where that element is among its competing phases.", "r²SCAN can give a metal moments that are too large, or that the real one lacks, and can choose the wrong order."], "values": {"anisotropy_constant_MJ_per_m3": 0.16, "anisotropy_energy_meV_per_magnetic_atom": 0.21, "easy_axis": "c", "direction_is_clear_of_the_k_point_error": true, "spin_magnetisation_T": 0.07, "orbital_moments_μB": {"spins along c": {"Sc": -0.003, "Zr": 0.002, "Fe": 0.059}, "spins along a": {"Sc": -0.006, "Zr": -0.005, "Fe": 0.044}}}, "structure": {"cell": {"a": 7.783, "c": 3.836}, "sites": [["Sc", "3f", 0.2382, 0, 0], ["Zr", "3g", 0.6139, 0, 0.5], ["Fe", "1b", 0, 0, 0.5], ["Bi", "2c", "1/3", "2/3", 0]], "relaxed_in": "r²SCAN", "starting_structure": "a calculated one from the Open Quantum Materials Database"}, "ground_state": {"method": "r²SCAN", "program": "dft", "energy_above_hull_meV_per_atom": 111, "magnetic_order": "ferromagnetic"}, "notes_on_the_results": {"notes": ["Spin–orbit coupling is added to the collinear state by second variation. In r²SCAN the spin moments within atomic spheres are Sc −0.17, Zr −0.07, Fe 2.48 μB.", "The easy axis is c. Spins at right angles to it, along a, cost 0.205 meV per magnetic atom more, so K = 0.163 MJ/m³, to within about 0.022 from the k-points and how they are summed.", "In meV per magnetic atom, the energy along a less that along c is made of +0.250 from spin–orbit coupling in second variation with smearing, −0.046 from removing the smearing and +0.001 from the dipolar fields between the atoms (without a sample's shape). Half the change in each element's spin–orbit energy is Sc +0.013, Zr +0.047, Fe +0.147, Bi −0.003. That splits what two elements cause together equally between them, and would add up to the first part if second order were exact.", "Orbital moments are means over a site's atoms, projected on orthogonalised (Löwdin) atomic orbitals, in second variation, and positive where parallel to the atom's spin.", "The anisotropy field 2|K|/M would be 6.3 T and the hardness 6.97, but no field, magnetic hardness or energy product is given as a value where μ₀M is under 0.2 T.", "The dipolar part is summed over the spin density of the run without spin–orbit coupling. It leaves out each atom's field on itself, taking an atom to be all the points that lie nearest to it. With touching spheres as the atoms, it would be +0.000 meV per magnetic atom, in place of +0.001.", "In its projected form, r²SCAN sees the spin density only along the direction that is being tested, so a tilt of the spins away from that direction has no exchange field.", "The finest k-mesh has 2,000 points. The directions' energies are summed on it by tetrahedra, which have no smearing but converge more slowly with the k-mesh. The density, the spin and orbital moments and the elements' shares have a Gaussian smearing of 0.1 eV. The PAW data and the cutoff, of 561 eV, are the defaults of the DFT code."]}, "run_times": {"this_property": ["r²SCAN single point (9 atoms, 250 k-points, spin-polarised): 77 s on 4 vCPUs (Intel Xeon).", "NumPy and SciPy, dipolar sum over the spin density: 12 s on 4 vCPUs (Intel Xeon).", "r²SCAN single point with force-theorem magnetic anisotropy, continued from the converged state (9 atoms, 250 k-points, 2,000-point k-mesh for the non-self-consistent bands, spin-polarised): 8.2 min on 4 vCPUs (Intel Xeon).", "Together these used 39 vCPU-minutes."]}}